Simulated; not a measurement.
{"formula": "CdIn4Sb4S", "space_group": "R3m", "property": "surface energy and work function", "of": {"face": "(1 0 -1 1)", "terminations": ["half a plane of Sb, with In at 0.61 Å and S at 0.79 Å beneath it as cut", "half a plane of Sb, with In at 0.20 Å and Sb at 0.77 Å beneath it as cut"]}, "method": {"name": "r²SCAN+rVV10 on a slab", "program": "dft", "known_error": "In our r²SCAN tests, work functions were 0.2 eV too low on average and up to 0.7 (37 faces of 16 crystals), and five elements' mean surface energies within 21% of measurement; compounds' are untested."}, "notes": ["The surface stress is rough: in our test on one face of a metal, it went from 0.8 to 1.9 N/m with the mesh and the thickness.", "The cut leaves half of one plane on each side, and a face that ends in a whole plane can have very different values.", "The cut breaks 7.2 In–Sb (2.79 to 2.83 Å) and 1.2 Cd–S (2.73 Å) bonds per nm², for the two new faces together.", "The slab's two sides differ, so its energy and stress are their means, and any pair of numbers is in the order of the terminations.", "The slab is bare and stoichiometric. A learned potential (PET-OMat) chose its cut and starting positions, from which r²SCAN+rVV10 relaxed it, with its middle held. A reconstruction may have been missed, and no other thickness was tried.", "The values leave out spin–orbit coupling."], "caution": "Some of these results are doubtful; see the notes after them.", "structure": {"cell": {"a": 4.547, "c": 55.059}, "sites": [["Cd", "3a", 0, 0, 0], ["In", "3a", 0, 0, 0.1965], ["In", "3a", 0, 0, 0.3922], ["In", "3a", 0, 0, 0.5988], ["In", "3a", 0, 0, 0.7942], ["Sb", "3a", 0, 0, 0.1451], ["Sb", "3a", 0, 0, 0.5474], ["Sb", "3a", 0, 0, 0.7428], ["Sb", "3a", 0, 0, 0.9496], ["S", "3a", 0, 0, 0.3467]], "relaxed_in": "r²SCAN+rVV10", "starting_structure": "a calculated one, made by putting other elements into a structure from the Materials Project or the Crystallography Open Database and relaxing it with the learned potential PET-OMat", "slab": {"atoms": 60, "thickness_A": 11.8, "surface_cell": {"a": 9.09, "b": 18.54, "gamma": 97.0}}}, "values": {"mean_surface_energy_J_per_m2": 0.66, "work_function_eV": [4.56, 4.19], "mean_tensile_surface_stress_averaged_over_directions_N_per_m": 0.6, "outer_atoms_move_out_from_slab_middle_A": [{"Sb": -0.34}, {"Sb": 0.32}]}, "ground_state": {"method": "r²SCAN+rVV10", "program": "dft", "energy_above_hull_meV_per_atom": 36, "magnetic_order": "none"}, "notes_on_the_results": {"notes": ["Relaxing forms new Sb–Sb bonds of 2.90 Å.", "It moves In atoms by up to 1.4 Å, so the values are of a face that has rearranged, and may no longer end as it was cut.", "The slab has a gap of 0.19 eV, at whose middle the Fermi level is taken.", "Another cut of this face gives 0.63 J/m², as the mean of its two sides.", "Another cut of this face gives 0.66 J/m², as the mean of its two sides.", "The remaining notes are on the crystal's structure and ground state.", "The ground state's bands, in r²SCAN+rVV10, touch or overlap only slightly, and that functional can close a real gap."]}, "run_times": {"this_property": ["The learned potential PET-OMat, first guess at the structure, which DFT may not use (10 atoms): 11 s on 4 vCPUs (AMD EPYC).", "The learned potential PET-OMat, screening and relaxations of candidate slabs, 3 runs (at most 112 atoms): from 31 s (1 face) to 5.7 min (14 faces) on 16 vCPUs (AMD EPYC), summing to 8.2 min.", "r²SCAN+rVV10 relaxation in a fixed cell (50 atoms, 10 k-points, cell with vacuum, 4 steps): 2.1 min on 16 vCPUs (AMD EPYC).", "r²SCAN+rVV10 single point, 2 runs: 38 s (10 atoms, 609 k-points) and 1.7 min (50 atoms, 21 k-points, cell with vacuum) on 16 vCPUs (AMD EPYC).", "r²SCAN+rVV10 single point with band energies (50 atoms, 21 k-points, bands at 11 k-points, cell with vacuum): 3.0 min on 16 vCPUs (AMD EPYC).", "r²SCAN+rVV10 relaxation in a fixed cell, 4 runs (cell with vacuum): from 14 s (10 atoms, 64 k-points, 5 steps) to 8.7 min (60 atoms, 8 k-points, 18 steps) on 16 vCPUs (AMD EPYC), summing to 21 min.", "r²SCAN+rVV10 single point (10 atoms, 144 k-points, cell with vacuum): 20 s on 4 vCPUs (AMD EPYC).", "r²SCAN+rVV10 single point, 5 runs: from 23 s (10 atoms, 576 k-points) to 3.4 min (60 atoms, 18 k-points, cell with vacuum) on 16 vCPUs (AMD EPYC), summing to 12 min.", "r²SCAN+rVV10 single point with band energies, 2 runs (60 atoms, 18 k-points, bands at 10 k-points, cell with vacuum): 4.3 to 4.5 min each on 16 vCPUs (AMD EPYC).", "Together these used 15 vCPU-hours.", "These runs were for 5 cuts of its faces together."]}}